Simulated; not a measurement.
{"formula": "NaTaO3", "space_group": "Cmcm", "property": "band gap", "method": {"name": "HSE06, without phonons or spin–orbit coupling, but for the values that name the coupling", "program": "dft", "known_error": "In our tests on 25 oxides of early transition metals to which it gave 2 to 4 eV, HSE06 missed the measured gap, mostly an edge of absorption, by 0.4 eV on average, and was usually too wide."}, "notes": ["HSE06's band edges were sought on its k-mesh, at points where the ground state's bands lie at or near their edges, and where its own levels pointed to a narrower gap. So a place that symmetry doesn't fix is usually taken from those bands, and is only rough.", "The change that spin–orbit coupling makes to the gap is from HSE06 made self-consistent with it.", "Coordinates of k are in the reciprocal axes of the conventional cell."], "values": {"band_gap_eV": 3.91, "gap_type": "indirect, but nearly direct", "valence_top_at": "near k = (0.35, 0, 0)", "conduction_bottom_at": "Γ", "least_direct_gap_eV": 3.93, "least_direct_gap_at": "near k = (0.21, 0, 0)", "band_gap_with_spin_orbit_eV": 3.82, "least_direct_gap_with_spin_orbit_eV": 3.85}, "measured": ["Measured on NaTaO3 (phase not stated): band gap 4.0 eV (powder, NiO-loaded photocatalyst).", "Measured on NaTaO3 (orthorhombic perovskite, Pnma): band gap 4.0 eV.", "Measured on NaTaO3 (perovskite): band gap 4.0 eV (undoped photocatalyst).", "Measured on NaTaO3 (perovskite, Pnma): band gap 4.0 eV (approximate).", "Measured on NaTaO3 (Pnma): band gap 3.91 eV.", "Measured on NaTaO3 (perovskite, Pnma): band gap 4.0 eV (powder, solid-state synthesis at 850 °C)."], "structure": {"cell": {"a": 7.722, "b": 7.804, "c": 7.815}, "sites": [["Na", "4c", 0, 0.0034, 0.25], ["Na", "4c", 0, 0.5114, 0.25], ["Ta", "8d", 0.25, 0.25, 0], ["O", "8e", 0.2067, 0, 0], ["O", "8f", 0, 0.2915, 0.0392], ["O", "8g", 0.2097, 0.7436, 0.25]], "relaxed_in": "r²SCAN", "starting_structure": "a calculated one from the Materials Project"}, "ground_state": {"method": "r²SCAN", "program": "dft", "energy_above_hull_meV_per_atom": 0, "band_gap_eV": 2.95, "band_gap_with_spin_orbit_eV": 2.84, "magnetic_order": "none"}, "notes_on_the_results": {"notes": ["At their nearest, the two edges' k-points lie 0.28 Å⁻¹ apart."]}, "run_times": {"this_property": ["HSE06 single point with band energies, 2 runs (20 atoms): 18 s (3×3×3 k-mesh, bands at 2 k-points) and 25 s (45 k-points, bands at 8 k-points) on 16 vCPUs (AMD EPYC).", "HSE06+SOC single point with band energies (20 atoms, 3×3×3 k-mesh, bands at 2 k-points): 87 s on 32 vCPUs (AMD EPYC).", "Together these used 58 vCPU-minutes."]}}